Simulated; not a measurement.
{"formula": "KNa2Tl3Br6", "space_group": "C2/m", "property": "spin–orbit splittings at the band edges", "method": {"name": "r²SCAN with spin–orbit coupling", "program": "dft", "known_error": "In our tests on 11 semiconductors with no atom heavier than tellurium, r²SCAN's split-off energies were typically 5% under the measured ones (in Carrier and Wei, arXiv:cond-mat/0403409), while its gaps are usually too narrow, and its spin splittings have had only one test against measurement (Sakano et al., arXiv:1205.3005)."}, "notes": ["The bands, and so the gap, were made self-consistent with spin–orbit coupling, with no atom moved.", "The crystal has an inversion, which with time reversal keeps every level twofold, so no band's spins are split.", "Coordinates of k are in the reciprocal axes of the conventional cell.", "The remaining notes are on the crystal's structure and ground state.", "Without spin–orbit coupling, the gap in r²SCAN+rVV10 of a halide of Tl or Pb is typically about 10% too narrow.", "With spin–orbit coupling a gap in r²SCAN+rVV10 is usually too narrow, so it needn't be nearer the real one than the gap without."], "values": {"r²SCAN_gap_without_the_coupling_eV": 3.38, "r²SCAN_gap_with_the_coupling_eV": 3.17, "valence_top_at": "zone-boundary point k = (1, 0, −0.5)", "conduction_bottom_at": "zone-boundary point k = (0.5, 0.5, 0)", "valence_spin_splitting_meV": 0, "valence_spin_splitting_coefficient_α_eV_Å": 0, "conduction_spin_splitting_meV": 0, "conduction_spin_splitting_coefficient_α_eV_Å": 0}, "structure": {"cell": {"a": 19.766, "b": 4.441, "c": 9.14, "beta": 105.37}, "sites": [["K", "2a", 0, 0, 0], ["Na", "4i", 0.3288, 0, 0.6634], ["Tl", "2c", 0, 0, 0.5], ["Tl", "4i", 0.3369, 0, 0.1747], ["Br", "4i", 0.1703, 0, 0.106], ["Br", "4i", 0.1743, 0, 0.5647], ["Br", "4i", 0.4838, 0, 0.7463]], "relaxed_in": "r²SCAN+rVV10", "starting_structure": "a calculated one from the Alexandria database"}, "ground_state": {"method": "r²SCAN+rVV10", "program": "dft", "energy_above_hull_meV_per_atom": 32, "magnetic_order": "none"}, "notes_on_the_results": {"notes": ["Without the coupling, neither edge is a threefold level that lies clear of the other bands, so no split-off energy is given."]}, "run_times": {"this_property": ["r²SCAN single point, 2 runs (12 atoms): 10 s (24 k-points) and 29 s (108 k-points) on 4 vCPUs (Intel Xeon).", "r²SCAN single point with band energies (12 atoms, 24 k-points, bands at 65 k-points): 11 s on 16 vCPUs (Intel Xeon).", "r²SCAN single point with band energies (12 atoms, 24 k-points, bands at 27 k-points): 16 s on 4 vCPUs (Intel Xeon).", "r²SCAN+SOC single point with band energies (12 atoms, 24 k-points, with a search for the band edges over many further k-points): 9 s on 16 vCPUs (AMD EPYC).", "Together these used 9.0 vCPU-minutes."]}}